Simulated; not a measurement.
{"property": "adsorption energy", "adsorbate": "Al(tBu)3", "adsorbate_name": "tris(tert-butyl)aluminium", "adsorbate_formula": "C12H27Al", "surface": "α-cristobalite SiO₂(101) with 4.9 single silanols per nm²", "series": ["Adsorption of compounds of Al on α-cristobalite SiO₂(101) with 4.9 single silanols per nm², changing the ligands", "Adsorption of Al(tBu)3 on the metals, nitrides and oxides that meet in selective deposition, changing the surface"], "definition": "The energy of the slab with one adsorbate, less those of the relaxed clean slab and the free adsorbate, so that a negative one means binding. It has no zero-point, thermal or spin–orbit term.", "method": "Plane-wave PAW DFT, with a dipole correction and Gaussian smearing of 0.01 eV, extrapolated to none. r²SCAN+rVV10 relaxed the slabs at a cutoff of 570 eV with the Γ point. rev-vdW-DF2, RPBE-D3, HSE06-D3 and ωB97M-V are self-consistent single points on those structures, at 510 eV (570 for ωB97M-V). D3 is the dftd3 library's, with zero damping for RPBE and Becke–Johnson damping for HSE06. The free adsorbate is in a box, at Γ, relaxed from a conformer that the learned potential OrbMol chose. The DFT code's cutoffs are the middle of a smooth edge, and its single points have its search for lower electronic states. The slab's runs have no spin, and that with the adsorbate was tested for a magnetic state.", "slab": "The slab was cut from the bulk crystal, with two sheets of tetrahedra. Its lowest layers are held at the bulk's places, and their cut bonds are capped with H. Its top was annealed with the learned potential PET-MAD-S 1.6, and r²SCAN+rVV10 then chose among several forms. Its cell has 64 O, 32 Si and 16 H, and one adsorbate on one side, which is 0.61 per nm².", "search": "The learned potential PET-MAD with D3 and another learned potential proposed poses from 240 starts and 48 further moves. DFT took a few steps in 10 trials, and went on to relax 3. The search was for the whole molecule, and didn't look for its reactions, whose products may lie much lower. Starts were put in contact, so a barrier may lie between the gas and a structure here.", "known_errors": "Against 14 measured energies of small molecules on hydroxylated silica, r²SCAN+rVV10 failed our check. It missed them by 0.51 eV on average (95% of their mean), mostly binding too strongly, and changes between like cases by 0.30 eV (326%). The other methods' errors in the energies were 83% in rev-vdW-DF2, 78% in RPBE-D3, 101% in HSE06-D3 and 93% in ωB97M-V. All but one of those cases set a powder against the best site of a small patch of glass, which has deep hollows and strained Si. They leave out additions across a Si–O bond, by a rule made after the first results. On quartz, the one crystal, r²SCAN+rVV10's error was 5%. None of those adsorbates had Al. In 76 adsorptions of molecules on silicon and, less often, its oxide and nitride, mostly weak ones, the mean differences from our values corrected to CCSD(T) were 8% (0.05 eV) for r²SCAN+rVV10, 10% for rev-vdW-DF2, 12% for ωB97M-V, 15% for RPBE-D3 and 17% for HSE06-D3. In 70 random cases, two searches that were at least as thorough as this one differed by over 0.05 eV in five (by up to 1.2 eV, or about 50%), and in a sixth only one of them found a minimum with the molecule whole. So a lower structure is missed in a few per cent or more. In 25 cases, 1.3 to 2 times the area moved the energy by 0.02 eV on average (1%), and 0.19 at most. In 27 cases on nine crystalline faces, a slab half as thick again moved it by 0.01 eV on average (1%) and 0.08 at most, but on rutile TiO₂(110) the thickness moved it by up to 0.3 eV (12%).", "adsorption_energy_eV": {"r²SCAN+rVV10": -1.57, "rev-vdW-DF2": -1.29, "RPBE-D3": -1.2, "HSE06-D3": -1.55, "ωB97M-V": -1.59}, "agreement": "The 5 functionals agree on the sign. They span 0.39 eV, or 25% of r²SCAN+rVV10's value.", "log10_of_the_desorption_rate_per_s": {"about": "Only an estimate, which takes the binding energy for the barrier. Its prefactor of 1e16 per second is assumed, and could be off by two or three powers of ten. Each 0.1 eV of error in the energy is about another, and r²SCAN+rVV10 mostly binds too strongly, so the true rate is probably higher, and may lie outside the range. A reaction may come first.", "150 °C": {"r²SCAN+rVV10": -3, "range_over_the_functionals": [-3, 2]}, "300 °C": {"r²SCAN+rVV10": 2, "range_over_the_functionals": [2, 5]}}, "in_r²SCAN+rVV10": {"geometry": {"about": "A bond here is a distance within 0.4 Å of the sum of two covalent radii, or 0.3 Å with H.", "binding": "Its Al is bonded to 1 O of the surface.", "bonds_to_the_surface": {"adsorbate Al (which had bonds to 3 C) to surface O (which had bonds to 1 H and 1 Si)": {"ang": [2.03], "bond_index_ICOBI": [0.35]}}, "height_of_its_lowest_C_over_the_outermost_O_ang": 1.07, "its_most_changed_bonds_free_and_adsorbed_ang": {"Al–C": [[2.001, 2.024], [2.001, 2.022], [2.001, 2.017]]}, "angles_free_and_adsorbed_deg": {"at its bonded Al": [[119.5, 119.5, 119.6], [115.0, 116.1, 116.7]]}, "largest_move_in_the_slab_but_for_H_ang": {"O": 0.48}, "shortest_distance_to_its_periodic_images_ang": 5.59}, "parts_of_the_energy_eV": {"straining_the_slab": 0.22, "straining_the_adsorbate": 0.26, "between_its_periodic_images_without_the_slab": -0.01, "joining_the_two_in_those_shapes": -2.04}, "rVV10's_term_within_the_whole_eV": -0.63, "bader_charges_e": {"net_on_the_adsorbate's_atoms": 0.08, "at_its_closest_bonds_before_and_after": {"adsorbate Al (which had bonds to 3 C)": [2.28, 2.37], "surface O (which had bonds to 1 H and 1 Si)": [-1.45, -1.51]}}, "dipole_of_the_free_adsorbate_debye": 0.14, "shift_of_the_vacuum_level_on_adsorption_eV": 0.22, "other_relaxed_structures": [{"binding": "Its Al is bonded to 1 O of the surface.", "closest_bonds": ["adsorbate Al (which had bonds to 3 C) to surface O (which had bonds to 1 H and 1 Si), 2.02 Å"], "energy_from_the_same_zero_eV": -1.52}], "structure": {"about": "In Å, from the slab's nearest atom, with z along the outward normal.", "cell_ang": [[12.857, 0.0, 0.0], [-2.052, 12.692, 0.0], [0.0, 0.0, 32.0]], "adsorbate": ["Al 1.16 1.33 1.70", "C -1.51 2.45 2.15", "C -0.05 2.90 2.05", "C 0.32 3.56 3.38", "C 0.02 3.96 0.94", "H -1.68 1.76 2.99", "H -2.17 3.31 2.34", "H -1.86 1.94 1.24", "H 1.33 3.98 3.38", "H -0.37 4.39 3.60", "H 0.26 2.86 4.22", "H -0.65 4.81 1.17", "H -0.28 3.57 -0.03", "H 1.02 4.38 0.82", "C 3.99 0.86 0.81", "C 3.14 1.76 1.71", "C 3.60 1.55 3.17", "C 3.46 3.21 1.36", "H 3.75 0.99 -0.25", "H 5.07 1.09 0.93", "H 3.88 -0.20 1.05", "H 3.05 2.19 3.87", "H 3.48 0.52 3.50", "H 4.66 1.80 3.27", "H 4.53 3.42 1.56", "H 3.26 3.45 0.31", "H 2.92 3.93 1.97", "C 0.42 -0.27 4.03", "C 0.63 -0.44 2.52", "C 1.71 -1.50 2.30", "C -0.68 -0.99 1.93", "H -0.40 0.40 4.26", "H 1.32 0.11 4.53", "H 0.18 -1.24 4.50", "H 2.00 -1.59 1.25", "H 1.36 -2.49 2.63", "H 2.63 -1.29 2.85", "H -0.98 -1.90 2.48", "H -0.58 -1.34 0.89", "H -1.51 -0.29 1.98"], "nearest_atoms_of_the_slab": ["H 0.00 0.00 0.00", "H 5.55 3.18 0.02", "O 0.59 0.76 -0.16", "H 1.46 -2.90 -0.21", "H -2.59 3.79 0.39", "H -3.41 1.12 -0.46", "O 0.61 -2.90 -0.66", "O -0.70 2.09 -2.09", "O 1.92 2.32 -1.69", "O -3.27 3.71 -0.28", "O 6.00 3.57 -0.74", "O 4.01 -2.66 -0.30", "O 4.40 2.38 -2.56", "O -3.07 0.24 -0.64", "O 3.11 4.61 -2.28", "O 3.04 -1.07 -2.11", "O -1.80 5.44 -1.67", "Si 0.67 1.32 -1.73", "Si 2.95 3.06 -2.69", "O 5.62 -0.97 -1.66", "O 2.47 6.65 -0.69", "H 3.38 6.61 -0.34", "O 0.71 5.61 -2.41", "Si 4.34 -1.95 -1.72", "H 4.33 -3.56 -0.16", "Si -3.07 4.44 -1.71", "Si 5.91 2.78 -2.16", "H 6.05 6.02 -0.14"]}}, "orbital_levels_from_the_vacuum_eV": {"about": "A thin slab's edges differ from a thick crystal's, and may be those of either face. An empty level within 1.2 eV of the vacuum is left out.", "r²SCAN+rVV10": {"clean_slab_over_the_whole_zone": {"highest_filled": -8.31, "lowest_empty": -1.59}, "free_adsorbate": {"highest_filled": -5.47, "lowest_empty": -1.27}, "with_the_adsorbate_on_the_mesh": {"highest_filled": -5.36, "lowest_empty": -1.71, "shares_of_those_on_the_adsorbate": [0.98, 0.1]}}, "HSE06": {"clean_slab_over_the_whole_zone": {"highest_filled": -9.17, "lowest_empty": -1.4}, "free_adsorbate": {"highest_filled": -6.04}, "with_the_adsorbate_on_the_mesh": {"highest_filled": -5.92, "lowest_empty": -1.46, "shares_of_those_on_the_adsorbate": [0.98, 0.15]}}}, "runs_below": "They are those on the slab with its adsorbate, and any that ran out of memory. The references' had like inputs, and are left out with their warnings. The first steps were stopped after six on purpose, which the DFT code can call a failure.", "run_times": ["run in the DFT code that needed more memory, 3 runs: 49 to 94 s each on 8 vCPUs (AMD EPYC).", "relaxations with a learned potential, and not DFT (152 atoms): 63 s on one shared H100.", "search for poses with the learned potential PET-MAD-S 1.6.0 and D3 (152 atoms): 3,511 s on 16 vCPUs (AMD EPYC).", "r²SCAN+rVV10 first steps from several poses in the DFT code, 3 runs (152 atoms): 403 to 555 s each on 8 vCPUs (AMD EPYC, Intel Xeon).", "r²SCAN+rVV10 relaxation, 3 runs (152 atoms): 48 to 527 s each on 8 vCPUs (AMD EPYC).", "r²SCAN+rVV10 single point, 2 runs (152 atoms): 74 to 130 s each on 16 vCPUs (AMD EPYC).", "rev-vdW-DF2 and RPBE single points (152 atoms): 76 s on 8 vCPUs (AMD EPYC).", "HSE06 single point (152 atoms): 12 s on one H200.", "ωB97M-V single point (152 atoms): 20 s on one H200."]}